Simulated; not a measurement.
{"formula": "Ba2AuIn7", "space_group": "P-4m2", "property": "Bader charges", "method": {"name": "r²SCAN, with Bader's analysis of the density", "program": "our DFT code", "known_error": "In our tests on over 100 crystals, our DFT code's and VASP's mean charges of an element differed by 0.01 e in the median, and by about 0.3 e at most, in perchlorates, where our DFT code's match a calculation with all the electrons."}, "notes": ["Sites are numbered by element in the order of the structure's list, and are given only where an element's atoms differ by 0.05 e or more.", "A Bader charge is not an oxidation state: in a salt it's usually smaller, and in an alloy it also counts how the atoms share the space.", "Our own script averages the atoms' charges, and gives any maximum of the density on a bond between two like atoms of a non-metal or metalloid to those atoms.", "Electrons between the atoms, as in an electride, count as an atom's unless the density has a maximum there.", "The values leave out spin–orbit coupling."], "values": {"mean_charges_e": {"Ba": 1.28, "Au": -0.99, "In": -0.22}, "charges_of_unlike_sites_e": {"In1": -0.13, "In2": -0.23, "In3": -0.21, "In4": -0.41, "In5": -0.09}, "mean_basin_volumes_Å3": {"Ba": 29.6, "Au": 30.7, "In": 28.8}}, "structure": {"cell": {"a": 4.935, "c": 11.973}, "sites": [["Ba", "2g", 0, 0.5, 0.2415], ["Au", "1a", 0, 0, 0], ["In", "1b", 0.5, 0.5, 0], ["In", "1c", 0.5, 0.5, 0.5], ["In", "1d", 0, 0, 0.5], ["In", "2g", 0, 0.5, 0.6386], ["In", "2g", 0, 0.5, 0.8774]], "relaxed_in": "r²SCAN", "starting_structure": "a calculated one from the Alexandria database"}, "ground_state": {"method": "r²SCAN", "program": "our DFT code", "energy_above_hull_meV_per_atom": 35, "magnetic_order": "none"}, "notes_on_the_results": {"notes": ["The remaining notes are on the crystal's structure and ground state.", "Another structure of this formula, one built by analogy with a form of Ca₂AuGa₇, in space group P4mm, lies 34 meV per atom below the crystal."]}, "run_times": {"this_property": ["Our DFT code, r²SCAN single point with Bader charges (10 atoms, 294 k-points): 41 s on 4 vCPUs (AMD EPYC)."]}}